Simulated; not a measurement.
{"formula": "La2InBi5", "space_group": "Cmmm", "property": "relaxed structure and formation energy", "method": {"name": "r²SCAN+rVV10", "program": "dft"}, "notes": ["A learned potential took the relaxation's first steps, and DFT finished it. No distortion of lower symmetry was looked for, except any that an order of spins or orbitals brings, so the crystal may be unstable against one.", "The values with spin–orbit coupling rest on a further run, with no atom moved. All the others leave it out.", "The hull is built from a list of measured and predicted phases of these elements, in the same method. Most of those were relaxed by a learned potential and then loosely by DFT, which in a few left the potential's cell as it was.", "Without spin–orbit coupling, which lowers free atoms of Tl, Pb, Bi and Po, the cohesive energy is too high.", "The states at the Fermi level are averaged over about 0.1 eV.", "A label such as Bi1 counts that element's sites, in the structure's order.", "The formation energy is relative to double hcp La, fcc In and rhombohedral Bi.", "Our list of phases has no other structure of this formula, so none was compared."], "values": {"formation_energy_eV_per_atom": -0.633, "energy_above_hull_meV_per_atom": 43, "cohesive_energy_eV_per_atom": 3.61, "band_gap_eV": 0.0, "states_at_fermi_level_per_eV_per_atom": 0.53, "unenhanced_sommerfeld_coefficient_mJ_per_K2_per_mol_of_atoms": 1.25, "density_g_per_cm3": 9.88, "volume_Å3_per_atom": 30.2, "magnetic_order": "none", "formation_energy_with_spin_orbit_eV_per_atom": -0.635, "band_gap_with_spin_orbit_eV": 0.0, "states_at_fermi_level_with_spin_orbit_per_eV_per_atom": 0.55, "dimensions_of_bonding": 3, "is_polar": false, "nearest_neighbours_Å": {"In–Bi": 3.33, "Bi–Bi": 3.46, "La–Bi": 3.46}, "neighbours": {"La": "10 Bi (6 at 3.46 and 4 at 3.47 Å) and 2 In at 3.71 Å [cuboctahedron]", "In": "8 Bi (4 at 3.33 and 4 at 3.46 Å) and 4 La at 3.71 Å", "Bi1": "8 Bi (4 at 3.46 and 4 at 3.58 Å) and 4 La at 3.47 Å", "Bi2": "4 La at 3.46 Å, 6 Bi (2 at 3.46 and 4 at 3.59 Å) and 2 In at 3.46 Å [cuboctahedron]", "Bi3": "2 In at 3.33 Å, 4 La (2 at 3.46 and 2 at 3.47 Å) and 6 Bi (2 at 3.58 and 4 at 3.59 Å) [cuboctahedron]"}, "lowest_mixture_of_other_formulas": [{"formula": "LaBi2", "space_group": "C2/m", "share_of_atoms": 0.75, "formation_energy_eV_per_atom": -0.887, "structure_is_from": "our own calculations"}, {"formula": "InBi", "space_group": "F-43m", "share_of_atoms": 0.25, "formation_energy_eV_per_atom": -0.04, "structure_is_from": "the Materials Project"}], "energy_above_that_mixture_meV_per_atom": 43}, "structure": {"cell": {"a": 9.379, "b": 10.167, "c": 5.068}, "sites": [["La", "4i", 0, 0.2339, 0], ["In", "2c", 0.5, 0, 0.5], ["Bi", "2d", 0, 0, 0.5], ["Bi", "4f", 0.25, 0.25, 0.5], ["Bi", "4g", 0.2694, 0, 0]], "relaxed_in": "r²SCAN+rVV10", "before_relaxation": {"source": "a calculated one from the Alexandria database", "space_group": "Cmmm", "cell": {"a": 9.426, "b": 10.245, "c": 5.143}, "sites": [["La", "4i", 0, 0.2394, 0], ["In", "2c", 0.5, 0, 0.5], ["Bi", "2d", 0, 0, 0.5], ["Bi", "4f", 0.25, 0.25, 0.5], ["Bi", "4g", 0.2628, 0, 0]]}}, "notes_on_the_results": {"notes": ["The InBi in the mixture lies 13 meV per atom below a measured form, which is in space group P4/nmm (COD 9008957).", "The relaxed crystal is itself among the listed phases, one from Alexandria.", "No moments survive from a start with parallel spins."], "on_the_method": {"known_error": "On compounds with a large volume per atom in our tests, it missed measured formation enthalpies by 0.06 eV per atom and volumes by 1.7% on average. Its competing phases and elements may have used any of our builds. Put on one zero, their energies agreed within 0.13 meV per atom in nine of ten, but about one magnetic run in fifty ended in another state."}}, "run_times": {"relaxation_and_ground_state": ["The learned potential PET-MAD, first guess at the structure, which DFT may not use (8 atoms): 14 s on 4 vCPUs (Intel Xeon).", "r²SCAN+rVV10 single point, 4 runs (8 atoms): from 10 s (128 k-points, spin-polarised, light settings) to 16 s (48 k-points, spin-polarised) on 4 vCPUs (AMD EPYC), summing to 50 s.", "r²SCAN+rVV10 relaxation, 2 runs (8 atoms, 6 steps): 15 s (160 k-points) and 20 s (360 k-points) on 16 vCPUs (AMD EPYC).", "r²SCAN+rVV10 single point with band energies (8 atoms, 200 k-points, bands at 171 k-points): 10 s on 16 vCPUs (AMD EPYC).", "r²SCAN+rVV10 single point with density of states (8 atoms, 90 k-points, 720-point k-mesh for the density of states): 9 s on 16 vCPUs (AMD EPYC).", "r²SCAN+rVV10+SOC single point with density of states (8 atoms, 90 k-points, 720-point k-mesh for the density of states): 29 s on 16 vCPUs (AMD EPYC).", "Together these used 26 vCPU-minutes."]}}